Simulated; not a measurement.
{"material": "amorphous Ti₀.₆Zr₀.₄O₂ on monolayer MoTe₂", "family": "amorphous insulators on monolayer channels", "design": {"channel": "MoTe2", "host": "Ti", "guest": "Zr", "share": 0.4, "nitrogen": 0}, "what": "one periodic stack of amorphous Ti₀.₆Zr₀.₄O₂ and monolayer MoTe₂, with two interfaces", "formula": "Mo12Ti28Zr19H8O98Te24", "method": "A stack is periodic, with one perfect trigonal prismatic sheet of 12 formula units between the two faces of a film of the insulator. The film was melted and quenched alone by the learned potential PET-MAD, with every mass set to 25 u, and four hydrogens on each face, which extra anions balance (two H₂O in an oxide). Restraints kept it within 21 Å, the anions apart, and each hydrogen on an anion near its face. That potential, with D3's dispersion, laid the sheet on the film and set the stack's height. Then r²SCAN+rVV10 relaxed its atoms for up to about eight steps at Γ, and r²SCAN at one other k-point lined up the sheet and the film's middle by the potentials at their atoms. The insulator's edges are medians over 6 cells of the glass alone, which PET-MAD quenched and r²SCAN relaxed. They are from PBE0 with 1/ε∞ of exact exchange, in one snapshot of PET-MAD's zero-point and 300 K vibrations. The sheet is cut from the 2H crystal, as r²SCAN+rVV10 relaxes that. Its edges are the free sheet's in HSE06, each moved as spin–orbit coupling moves r²SCAN's. The code is our DFT code, but for the crystal, the spin–orbit shifts and the glass's ε∞, which are VASP's.", "check_against_measurements": {"summary": "This method failed its check, against 20 barriers for holes by photoemission on MoS₂ and WS₂ of one or more layers. A change of insulator was 1.31 eV off (root mean square), where 0.5 was allowed and predicting no change gives 1.28. The values were 1.0 eV off, and the worst, one each of TiO₂ and ZnO, 2.5 eV. Three changes of channel on silica were 0.95 eV off, against 0.57. Six conduction edges by internal photoemission were from 0.4 eV too low to 1.4 eV too high. These figures are from before hydrogen was tethered to the anions in the melt. The channel's gap, which the barrier for electrons subtracts, is unchecked, as are the density, the permittivity and the bonds.", "properties": {}}, "caveats": ["The barriers rest on the dipoles of the film's faces, which the potential and the assumed amount of hydrogen set, and the standard errors leave that out. The potential feels no long-range field, and nothing keeps a film unpolarised. So a stack's barriers are for the film's middle, between faces whose own can differ by 2 eV. An insulator that is grown on a sheet may meet it quite differently, and its screening of the sheet's gap isn't included.", "A stack has a gap if r²SCAN gives it over 0.3 eV at its one k-point. The others are averaged in, and the mean is unsound if they are the majority.", "By our own rule, a cell is partly crystallised if its cations' strongest Bragg peak is over half a perfect crystal's. Glassy ones have 0.15 to 0.4 of it, and some lie between.", "The hybrid's gaps of these glasses can miss those of real films by about 2 eV either way. Silica's is 9.9 eV against a measured 8.9 (Afanas'ev and Stesmans, 2000).", "The quick quench leaves defects in some films, such as molecules of water, or silicon with under four anions."], "this_stack": {"electron_barrier_ev": 0.206, "hole_barrier_ev": 3.388, "r2scan_gap_at_one_k_point_ev": 0.703}, "mean_of_all_stacks": {"electron_barrier_ev": 0.27, "hole_barrier_ev": 3.325, "percent_with_a_gap": 100.0}, "partly_crystallised": false, "strongest_bragg_peak_of_the_cations": 0.185, "closest_pair_across_without_hydrogen": {"atoms": "Te–O", "angstrom": 3.2}, "hydrogens_on_no_anion": 0, "oxygens_with_two_or_more_hydrogens": 0, "quench_ps": 14.4, "structure_from_learned_potential": {"lattice_angstrom": [[12.271, 0.0, 0.0], [-6.135, 10.627, 0.0], [0.0, 0.0, 23.636]], "sites_fractional": [["Mo", 0.2033, 0.6573, 0.0771], ["Te", 0.8736, 0.3271, 0.9995], ["Te", 0.8684, 0.3213, 0.1521], ["Mo", 0.3688, 0.9885, 0.0731], ["Te", 0.0372, 0.6571, 0.0009], ["Te", 0.0373, 0.6583, 0.1535], ["Mo", 0.2037, 0.1576, 0.0767], ["Te", 0.87, 0.8226, 0.0011], ["Te", 0.872, 0.8258, 0.1531], ["Mo", 0.3718, 0.4908, 0.0796], ["Te", 0.038, 0.1582, 0.0], ["Te", 0.0371, 0.1568, 0.1527], ["Mo", 0.5373, 0.8246, 0.0761], ["Te", 0.2072, 0.4904, 0.003], ["Te", 0.2019, 0.4901, 0.1537], ["Mo", 0.5383, 0.3242, 0.0765], ["Te", 0.2011, 0.9911, 0.9992], ["Te", 0.2067, 0.9911, 0.1516], ["Mo", 0.7046, 0.6569, 0.0781], ["Te", 0.371, 0.3263, 0.0025], ["Te", 0.3715, 0.3216, 0.1537], ["Mo", 0.8712, 0.9913, 0.076], ["Te", 0.5367, 0.6548, 0.0022], ["Te", 0.5389, 0.6604, 0.1539], ["Mo", 0.7058, 0.157, 0.0733], ["Te", 0.3687, 0.8202, 0.9989], ["Te", 0.3706, 0.8259, 0.1518], ["Mo", 0.8716, 0.491, 0.0776], ["Te", 0.5371, 0.1589, 0.9982], ["Te", 0.5377, 0.1517, 0.147], ["Mo", 0.0377, 0.8243, 0.0767], ["Te", 0.7066, 0.4918, 0.002], ["Te", 0.7035, 0.4889, 0.1541], ["Mo", 0.0371, 0.3236, 0.0768], ["Te", 0.7042, 0.9888, 0.9987], ["Te", 0.7048, 0.9924, 0.1513], ["O", 0.5793, 0.2779, 0.496], ["O", 0.5189, 0.2862, 0.6891], ["O", 0.1888, 0.0404, 0.5031], ["Zr", 0.4671, 0.1623, 0.7566], ["O", 0.7616, 0.8864, 0.3201], ["O", 0.4505, 0.0897, 0.5528], ["O", 0.4563, 0.3293, 0.787], ["Ti", 0.0309, 0.5941, 0.3866], ["O", 0.6036, 0.6489, 0.681], ["O", 0.329, 0.994, 0.3023], ["Ti", 0.3857, 0.9485, 0.3658], ["O", 0.4034, 0.8387, 0.6762], ["O", 0.4952, 0.132, 0.3694], ["Ti", 0.2808, 0.8121, 0.7407], ["O", 0.5962, 0.2361, 0.8192], ["O", 0.4674, 0.8695, 0.3216], ["Zr", 0.523, 0.5955, 0.5916], ["Ti", 0.9585, 0.0648, 0.7482], ["Ti", 0.7124, 0.3696, 0.695], ["O", 0.6774, 0.4741, 0.7433], ["Ti", 0.1571, 0.1252, 0.4483], ["O", 0.0949, 0.9062, 0.6139], ["O", 0.1374, 0.4249, 0.6923], ["O", 0.7259, 0.3458, 0.3204], ["O", 0.793, 0.5196, 0.5159], ["O", 0.9809, 0.0908, 0.2928], ["O", 0.3852, 0.5943, 0.65], ["Zr", 0.5484, 0.8175, 0.4708], ["O", 0.5322, 0.2274, 0.2548], ["O", 0.3126, 0.7117, 0.5788], ["Zr", 0.8745, 0.4731, 0.5858], ["O", 0.3146, 0.6694, 0.7482], ["O", 0.863, 0.3616, 0.5174], ["O", 0.4138, 0.4513, 0.431], ["O", 0.6094, 0.8561, 0.7086], ["Zr", 0.4915, 0.4506, 0.7143], ["Ti", 0.8695, 0.0888, 0.4701], ["O", 0.8179, 0.0141, 0.6323], ["O", 0.2926, 0.1955, 0.6191], ["Zr", 0.4791, 0.2442, 0.6008], ["O", 0.3548, 0.9887, 0.4426], ["O", 0.0712, 0.4999, 0.7745], ["O", 0.089, 0.5323, 0.553], ["O", 0.7572, 0.7044, 0.463], ["O", 0.1058, 0.6118, 0.6638], ["Zr", 0.2076, 0.5389, 0.6212], ["O", 0.2968, 0.3591, 0.7268], ["Ti", 0.6861, 0.965, 0.5823], ["Zr", 0.6465, 0.415, 0.8274], ["Zr", 0.9425, 0.429, 0.8372], ["O", 0.2012, 0.8236, 0.3784], ["O", 0.1442, 0.2208, 0.3812], ["O", 0.8534, 0.2425, 0.8367], ["O", 0.9695, 0.2942, 0.3286], ["O", 0.6171, 0.8041, 0.5989], ["Ti", 0.7566, 0.3871, 0.4664], ["O", 0.4236, 0.9728, 0.7578], ["Ti", 0.9966, 0.4591, 0.7032], ["O", 0.6178, 0.7919, 0.3992], ["Zr", 0.793, 0.2393, 0.3607], ["Ti", 0.5622, 0.9819, 0.7095], ["O", 0.092, 0.6726, 0.459], ["Zr", 0.5279, 0.0876, 0.4742], ["Ti", 0.6553, 0.4387, 0.3458], ["O", 0.9001, 0.1709, 0.543], ["O", 0.5679, 0.4676, 0.8877], ["O", 0.1177, 0.5238, 0.3682], ["Ti", 0.2529, 0.4807, 0.7578], ["Ti", 0.0271, 0.9568, 0.5549], ["Ti", 0.2171, 0.6791, 0.5111], ["O", 0.6869, 0.3515, 0.6144], ["O", 0.8928, 0.7482, 0.6792], ["O", 0.1826, 0.2637, 0.4933], ["O", 0.4451, 0.5741, 0.7615], ["O", 0.9701, 0.2672, 0.4379], ["O", 0.2132, 0.3927, 0.8204], ["O", 0.868, 0.855, 0.5782], ["O", 0.2764, 0.1072, 0.7511], ["O", 0.0637, 0.1105, 0.8064], ["O", 0.6635, 0.0258, 0.7754], ["Ti", 0.4752, 0.3396, 0.4622], ["O", 0.4836, 0.4292, 0.6284], ["Zr", 0.1618, 0.8747, 0.4609], ["O", 0.139, 0.0042, 0.3889], ["O", 0.2464, 0.8398, 0.5288], ["Zr", 0.2486, 0.2434, 0.8013], ["O", 0.2755, 0.1972, 0.3022], ["Ti", 0.8261, 0.693, 0.5285], ["O", 0.074, 0.1209, 0.5812], ["O", 0.0655, 0.1092, 0.6878], ["O", 0.485, 0.3586, 0.3334], ["O", 0.0113, 0.6604, 0.3192], ["O", 0.698, 0.6312, 0.5801], ["Ti", 0.0718, 0.8264, 0.3332], ["O", 0.3774, 0.0528, 0.6508], ["Ti", 0.0987, 0.3649, 0.3773], ["O", 0.7078, 0.6013, 0.3307], ["O", 0.9962, 0.8248, 0.5019], ["O", 0.7871, 0.062, 0.3996], ["O", 0.1818, 0.4694, 0.4647], ["O", 0.5364, 0.9518, 0.4151], ["O", 0.2636, 0.4323, 0.341], ["O", 0.203, 0.7717, 0.809], ["Ti", 0.6548, 0.9508, 0.3531], ["O", 0.3526, 0.6957, 0.4658], ["O", 0.345, 0.2209, 0.423], ["O", 0.9317, 0.3462, 0.6342], ["O", 0.4091, 0.3168, 0.5332], ["O", 0.8223, 0.4853, 0.8557], ["O", 0.639, 0.1778, 0.714], ["Zr", 0.2095, 0.0418, 0.6719], ["Zr", 0.0273, 0.354, 0.5152], ["Ti", 0.4681, 0.7021, 0.7102], ["O", 0.9025, 0.1781, 0.7239], ["O", 0.876, 0.5149, 0.6727], ["O", 0.3023, 0.2256, 0.8783], ["O", 0.3332, 0.4767, 0.5532], ["O", 0.0809, 0.4947, 0.8945], ["Ti", 0.2379, 0.2781, 0.5649], ["Ti", 0.3244, 0.3364, 0.3616], ["O", 0.9803, 0.0359, 0.4671], ["Ti", 0.3528, 0.5304, 0.4787], ["Ti", 0.1133, 0.078, 0.3211], ["O", 0.877, 0.4546, 0.4068], ["O", 0.6417, 0.4343, 0.4224], ["Ti", 0.0163, 0.7321, 0.6536], ["Ti", 0.7762, 0.1869, 0.7689], ["O", 0.0749, 0.9368, 0.2804], ["O", 0.7282, 0.9506, 0.5036], ["Zr", 0.7595, 0.7467, 0.3812], ["O", 0.5271, 0.9423, 0.5279], ["Ti", 0.4207, 0.1676, 0.3114], ["Zr", 0.4004, 0.9201, 0.5957], ["O", 0.1701, 0.8463, 0.7003], ["O", 0.9577, 0.6644, 0.5834], ["O", 0.9413, 0.7962, 0.3779], ["O", 0.7066, 0.2149, 0.4378], ["O", 0.5184, 0.6521, 0.5059], ["O", 0.8463, 0.9043, 0.735], ["O", 0.1271, 0.3441, 0.5896], ["O", 0.836, 0.3671, 0.7487], ["Zr", 0.7698, 0.8138, 0.6622], ["O", 0.6931, 0.0891, 0.3108], ["Zr", 0.9745, 0.1918, 0.6344], ["O", 0.5928, 0.0164, 0.6277], ["H", 0.4538, 0.8685, 0.2813], ["H", 0.8383, 0.9544, 0.3022], ["H", 0.6195, 0.2644, 0.2691], ["H", 0.9691, 0.162, 0.3022], ["H", 0.2023, 0.7087, 0.8336], ["H", 0.1451, 0.4753, 0.8829], ["H", 0.5279, 0.5185, 0.8846], ["H", 0.3874, 0.2879, 0.8882]]}, "structure_after_r2scan": {"lattice_angstrom": [[12.271, 0.0, 0.0], [-6.135, 10.627, 0.0], [0.0, 0.0, 23.636]], "sites_fractional": [["Mo", 0.2413, 0.6525, 0.0846], ["Te", 0.9089, 0.3207, 0.0091], ["Te", 0.9084, 0.3192, 0.1611], ["Mo", 0.407, 0.986, 0.0829], ["Te", 0.0745, 0.6549, 0.0094], ["Te", 0.0757, 0.6547, 0.1612], ["Mo", 0.2418, 0.1532, 0.084], ["Te", 0.9083, 0.8201, 0.0089], ["Te", 0.9076, 0.8195, 0.1609], ["Mo", 0.4084, 0.4889, 0.0847], ["Te", 0.0749, 0.1537, 0.0083], ["Te", 0.0768, 0.1543, 0.1606], ["Mo", 0.577, 0.8215, 0.0845], ["Te", 0.2423, 0.487, 0.0083], ["Te", 0.2418, 0.4873, 0.1615], ["Mo", 0.5771, 0.3214, 0.0846], ["Te", 0.2405, 0.9869, 0.0071], ["Te", 0.244, 0.9886, 0.16], ["Mo", 0.7413, 0.6524, 0.0849], ["Te", 0.4096, 0.3215, 0.0095], ["Te", 0.4085, 0.3211, 0.16], ["Mo", 0.9084, 0.9871, 0.0849], ["Te", 0.576, 0.6542, 0.0085], ["Te", 0.5754, 0.6544, 0.1611], ["Mo", 0.7434, 0.152, 0.084], ["Te", 0.4083, 0.8186, 0.008], ["Te", 0.4086, 0.8211, 0.1596], ["Mo", 0.9079, 0.4871, 0.0854], ["Te", 0.5766, 0.1543, 0.0078], ["Te", 0.5753, 0.1503, 0.1579], ["Mo", 0.076, 0.8221, 0.085], ["Te", 0.7429, 0.4874, 0.0084], ["Te", 0.7413, 0.4866, 0.1617], ["Mo", 0.0764, 0.3213, 0.0848], ["Te", 0.7432, 0.9865, 0.0077], ["Te", 0.7427, 0.9873, 0.1612], ["O", 0.5756, 0.2886, 0.4952], ["O", 0.506, 0.2932, 0.6748], ["O", 0.1811, 0.0363, 0.5038], ["Zr", 0.4346, 0.1555, 0.7395], ["O", 0.7449, 0.8775, 0.3141], ["O", 0.448, 0.1045, 0.5544], ["O", 0.4411, 0.3207, 0.7785], ["Ti", 0.0306, 0.5867, 0.385], ["O", 0.5901, 0.645, 0.6745], ["O", 0.3569, 0.0147, 0.2977], ["Ti", 0.3831, 0.9487, 0.3634], ["O", 0.3928, 0.8379, 0.6799], ["O", 0.4869, 0.1351, 0.3783], ["Ti", 0.2682, 0.8092, 0.7449], ["O", 0.5833, 0.2283, 0.8092], ["O", 0.4591, 0.8652, 0.3192], ["Zr", 0.5118, 0.6013, 0.5843], ["Ti", 0.9372, 0.0785, 0.749], ["Ti", 0.6967, 0.3705, 0.689], ["O", 0.6581, 0.4712, 0.7371], ["Ti", 0.1608, 0.1334, 0.4531], ["O", 0.0776, 0.9018, 0.6169], ["O", 0.1306, 0.4306, 0.6889], ["O", 0.7596, 0.3578, 0.3307], ["O", 0.805, 0.5234, 0.5119], ["O", 0.9767, 0.0822, 0.3013], ["O", 0.3746, 0.6056, 0.6449], ["Zr", 0.5407, 0.8261, 0.4674], ["O", 0.5667, 0.2855, 0.2722], ["O", 0.2961, 0.7247, 0.5814], ["Zr", 0.8885, 0.4824, 0.5855], ["O", 0.298, 0.6663, 0.7475], ["O", 0.8595, 0.3542, 0.5208], ["O", 0.4089, 0.4637, 0.4239], ["O", 0.5984, 0.8552, 0.7061], ["Zr", 0.4725, 0.4508, 0.7083], ["Ti", 0.8636, 0.084, 0.4701], ["O", 0.8011, 0.0116, 0.6284], ["O", 0.304, 0.2016, 0.6001], ["Zr", 0.4986, 0.283, 0.5813], ["O", 0.3404, 0.9697, 0.44], ["O", 0.0545, 0.4915, 0.7703], ["O", 0.0892, 0.5333, 0.5428], ["O", 0.7491, 0.6945, 0.4576], ["O", 0.069, 0.5858, 0.6488], ["Zr", 0.1964, 0.5397, 0.617], ["O", 0.2793, 0.3565, 0.7233], ["Ti", 0.6655, 0.963, 0.5809], ["Zr", 0.6299, 0.4138, 0.8209], ["Zr", 0.9385, 0.4377, 0.8367], ["O", 0.1854, 0.8298, 0.3664], ["O", 0.1505, 0.2351, 0.3852], ["O", 0.8332, 0.2521, 0.8378], ["O", 0.9738, 0.2921, 0.3282], ["O", 0.6013, 0.8017, 0.5956], ["Ti", 0.7627, 0.3837, 0.4667], ["O", 0.413, 0.979, 0.7572], ["Ti", 0.9753, 0.4409, 0.6995], ["O", 0.6059, 0.7883, 0.3968], ["Zr", 0.805, 0.2342, 0.3668], ["Ti", 0.5515, 0.9856, 0.7095], ["O", 0.0944, 0.6845, 0.4531], ["Zr", 0.515, 0.0916, 0.4726], ["Ti", 0.6622, 0.4291, 0.3369], ["O", 0.9056, 0.1708, 0.5413], ["O", 0.5599, 0.4753, 0.8785], ["O", 0.1305, 0.5386, 0.3572], ["Ti", 0.2395, 0.4809, 0.756], ["Ti", 0.0083, 0.948, 0.553], ["Ti", 0.2122, 0.6981, 0.5123], ["O", 0.6896, 0.3651, 0.608], ["O", 0.8696, 0.7478, 0.6806], ["O", 0.1836, 0.2699, 0.4991], ["O", 0.4295, 0.572, 0.7559], ["O", 0.9542, 0.2522, 0.4363], ["O", 0.2063, 0.395, 0.8192], ["O", 0.8498, 0.8436, 0.5767], ["O", 0.2512, 0.1125, 0.7386], ["O", 0.0467, 0.1242, 0.8058], ["O", 0.6569, 0.0343, 0.7729], ["Ti", 0.4903, 0.3624, 0.4501], ["O", 0.4313, 0.4264, 0.6232], ["Zr", 0.1468, 0.8783, 0.454], ["O", 0.1374, 0.015, 0.3936], ["O", 0.2308, 0.8517, 0.5291], ["Zr", 0.2325, 0.2413, 0.7989], ["O", 0.2799, 0.1982, 0.3067], ["Ti", 0.8135, 0.6832, 0.5257], ["O", 0.0747, 0.1101, 0.5884], ["O", 0.0481, 0.1112, 0.6896], ["O", 0.4831, 0.3555, 0.3512], ["O", 0.9747, 0.6347, 0.3227], ["O", 0.6717, 0.6056, 0.5696], ["Ti", 0.0448, 0.8045, 0.3262], ["O", 0.3372, 0.0287, 0.6554], ["Ti", 0.1112, 0.3787, 0.3717], ["O", 0.7048, 0.5934, 0.3269], ["O", 0.9837, 0.8205, 0.4995], ["O", 0.7777, 0.0465, 0.399], ["O", 0.1722, 0.4519, 0.4497], ["O", 0.5278, 0.9539, 0.4111], ["O", 0.2615, 0.4317, 0.3299], ["O", 0.2077, 0.7772, 0.8164], ["Ti", 0.6469, 0.9477, 0.3484], ["O", 0.3385, 0.6983, 0.4653], ["O", 0.3428, 0.2267, 0.4311], ["O", 0.9208, 0.342, 0.6298], ["O", 0.438, 0.3744, 0.5237], ["O", 0.8062, 0.4831, 0.8453], ["O", 0.6114, 0.173, 0.707], ["Zr", 0.1846, 0.0679, 0.6556], ["Zr", 0.0247, 0.3492, 0.5098], ["Ti", 0.4514, 0.7053, 0.7062], ["O", 0.9024, 0.1943, 0.7157], ["O", 0.8616, 0.5136, 0.6734], ["O", 0.2828, 0.2092, 0.8725], ["O", 0.3161, 0.4976, 0.5472], ["O", 0.0708, 0.5053, 0.8953], ["Ti", 0.2557, 0.3102, 0.5669], ["Ti", 0.3194, 0.3401, 0.3608], ["O", 0.9788, 0.0363, 0.4732], ["Ti", 0.3446, 0.5405, 0.4716], ["Ti", 0.1141, 0.0729, 0.3228], ["O", 0.9014, 0.4409, 0.416], ["O", 0.6633, 0.4348, 0.4163], ["Ti", 0.9925, 0.7268, 0.6574], ["Ti", 0.7125, 0.1972, 0.7835], ["O", 0.0896, 0.9413, 0.2798], ["O", 0.7155, 0.9504, 0.504], ["Zr", 0.7424, 0.7373, 0.3769], ["O", 0.5127, 0.9469, 0.5249], ["Ti", 0.4267, 0.1791, 0.3174], ["Zr", 0.3794, 0.9292, 0.5986], ["O", 0.136, 0.7975, 0.7063], ["O", 0.9434, 0.6679, 0.5843], ["O", 0.9319, 0.8114, 0.3715], ["O", 0.6994, 0.2074, 0.442], ["O", 0.5107, 0.6586, 0.4995], ["O", 0.829, 0.9144, 0.7353], ["O", 0.1226, 0.3437, 0.5897], ["O", 0.8124, 0.3548, 0.7424], ["Zr", 0.753, 0.8205, 0.6649], ["O", 0.6892, 0.0935, 0.313], ["Zr", 0.9637, 0.1891, 0.6337], ["O", 0.5713, 0.0116, 0.6267], ["H", 0.4407, 0.8591, 0.279], ["H", 0.8253, 0.9441, 0.2985], ["H", 0.6228, 0.2526, 0.263], ["H", 0.9712, 0.159, 0.3077], ["H", 0.2179, 0.7351, 0.8486], ["H", 0.1347, 0.481, 0.8951], ["H", 0.4838, 0.4784, 0.8833], ["H", 0.352, 0.2408, 0.8986]]}, "definitions": "The barrier for holes is the channel's valence edge less the insulator's, and that for electrons is the insulator's conduction edge less the channel's. By our own rule, the glass's valence edge passes over one filled level for every 20 anions, which in oxides usually puts it 0.2 to 0.7 eV under the highest, and with nitrogen can put it further. Its conduction edge passes over up to as many empty levels that are spread over fewer than ten atoms.", "run_times": ["r²SCAN and HSE06 on the channel in our DFT code, 2 runs (3 to 12 atoms): 17 to 235 s each on 16 vCPUs (AMD EPYC, Intel Xeon).", "melt, quench and vibrations of the glass with PET-MAD, 6 runs (105 atoms): 2,243 to 2,755 s each on 4 vCPUs (AMD EPYC).", "r²SCAN relaxation of the glass in our DFT code, 6 runs (105 atoms): 144 to 437 s each on 16 vCPUs (AMD EPYC, Intel Xeon).", "levels of the glass in our DFT code, once with HSE06 and twice with dielectric-dependent PBE0, 6 runs (105 atoms): 324 to 544 s each on 16 vCPUs (AMD EPYC, Intel Xeon).", "melt and quench of the film with PET-MAD, 16 runs (153 atoms): 1,922 to 3,632 s each on 4 vCPUs (AMD EPYC, Intel Xeon).", "relaxation of the sheet on the film with PET-MAD and D3, 16 runs (189 atoms): 472 to 1,123 s each on 4 vCPUs (AMD EPYC).", "r²SCAN+rVV10 relaxation of the stack in our DFT code, 16 runs (189 atoms): 152 to 613 s each on 16 vCPUs (AMD EPYC, Intel Xeon)."]}